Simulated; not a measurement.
{"formula": "Cr4RhIr7", "space_group": "P-1", "property": "orbital make-up of the electronic states", "method": {"name": "r²SCAN, with Löwdin's projections of the states", "program": "our DFT code", "known_error": "In our tests on 61 crystals, our DFT code and VASP agreed within 0.05 eV on a centre and 1 point on a share nine times in ten, but another choice of orbitals often changes a share by 10 to 60% of itself, and typically moves a centre by 0.1 eV, or by 0.3 for an early metal's d and 0.7 for a metal's p."}, "notes": ["Our DFT code projects the states on free atoms' orbitals, made orthogonal by Löwdin's method, and our own script averages over energy, so counts and shares are approximate.", "A shell's centre is the mean energy of the middle 80% of its filled states, over all its element's atoms, and its marks are the means around their 10% and 90% points. Its count includes its share of the bonds, so a formally empty shell has one too.", "Energies are from the Fermi level, and states are counted down to −12 eV, or −17 for Cr 3d. A shell may have gaps between its marks, so its centre is a mean and needn't be a level. Weight in a distant band can pull a mark far out, and the centre too.", "Densities of states are of both spins, and are converged to about 5%, except beside narrow peaks and in dips. Those at the Fermi level are averaged over about 0.1 eV, so beside a steep edge they take in its tail.", "The rest of the states lies in shells that aren't named, such as most elements' outer s, or in no orbital, as between the atoms. Most metals' empty p shells aren't projected on, so their neighbours' counts and shares take in part of that weight.", "These states are calculated without spin–orbit coupling, which would split Ir 5d.", "The remaining notes are on the crystal's structure and ground state.", "r²SCAN puts the magnetic metals Cr, Fe and Co too low in energy beside many of their compounds, so one that has been made can seem unstable, most of all where that element is among its competing phases.", "r²SCAN can give a metal moments that are too large, or that the real one lacks, and can choose the wrong order.", "r²SCAN's large moments on Cr made several metals' volumes over 5% too large in our tests."], "caution": "The crystal's structure or ground state is in some doubt; see the notes after the results.", "structure": {"cell": {"a": 4.699, "b": 5.376, "c": 7.207, "alpha": 68.73, "beta": 77.63, "gamma": 90.2}, "sites": [["Cr", "2i", 0.2207, 0.3408, 0.3342], ["Cr", "2i", 0.2708, 0.9177, 0.6688], ["Rh", "1a", 0, 0, 0], ["Ir", "1c", 0, 0.5, 0], ["Ir", "2i", 0.2221, 0.8352, 0.341], ["Ir", "2i", 0.2815, 0.4183, 0.6632], ["Ir", "2i", 0.4949, 0.248, 0.0062]], "relaxed_in": "r²SCAN", "starting_structure": "a calculated one from the Alexandria database"}, "values": {"filled_shells": {"Cr 3d": {"electrons_per_atom": 5.0, "centre_eV": -2.3, "lower_mark_eV": -5.3, "upper_mark_eV": -0.6}, "Rh 4d": {"electrons_per_atom": 8.2, "centre_eV": -3.45, "lower_mark_eV": -6.3, "upper_mark_eV": -1.0}, "Ir 5d": {"electrons_per_atom": 7.9, "centre_eV": -3.76, "lower_mark_eV": -6.3, "upper_mark_eV": -1.0}}, "states_at_the_fermi_level_per_eV_per_atom": 0.77, "mean_states_per_eV_per_atom_in_ranges_from_the_fermi_level": {"−1.5 to 0 eV": 1.02, "−0.3 to 0 eV": 0.74, "0 to 0.3 eV": 0.81, "0 to 1.5 eV": 0.88}, "shares_at_the_fermi_level_percent": {"Ir 5d": 51, "Cr 3d": 32, "Rh 4d": 9, "the rest": 8}, "states_at_the_fermi_level_per_eV_per_atom_of_its_element": {"Cr 3d": 0.74, "Rh 4d": 0.85, "Ir 5d": 0.67}}, "ground_state": {"method": "r²SCAN", "program": "our DFT code", "energy_above_hull_meV_per_atom": 79, "magnetic_order": "ferrimagnetic", "kind_of_order_is_decided_in_this_method": false}, "notes_on_the_results": {"notes": ["Within 1.5 eV of the Fermi level the density of states, per eV and atom and averaged over about 0.1 eV, is highest (1.24) at −1.40 eV. Within 1.5 eV of the Fermi level it is lowest (0.71) at +1.40 eV.", "The remaining notes are on the crystal's structure and ground state.", "The magnetic order is undecided, since the lowest states are too close to rank with confidence."]}, "run_times": {"this_property": ["Our DFT code, r²SCAN single point with density of states (12 atoms, 336 k-points, 1,820-point k-mesh for the density of states, spin-polarised): 4.7 min on 16 vCPUs (AMD EPYC)."]}}